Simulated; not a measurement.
{"formula": "CoV2O6", "space_group": "Amm2", "property": "band gap", "method": {"name": "HSE06, without phonons or spin–orbit coupling", "program": "dft", "known_error": "In our tests on 44 magnetic insulators of 3d metals, HSE06 missed the measured gap, mostly an edge of absorption, by 0.7 eV on average, and was usually too wide."}, "notes": ["Whether the gap is direct is judged in the zone of the magnetic cell, which is twice as large as the crystal's primitive cell and folds its bands.", "Excitations within a partly filled d shell can absorb light far below this gap.", "The remaining notes are on the crystal's structure and ground state.", "r²SCAN+U can choose the wrong magnetic order, or give one to a crystal that really has none."], "caution": "The crystal's structure or ground state is in some doubt; see the notes after the results.", "structure": {"cell": {"a": 5.149, "b": 5.448, "c": 9.516}, "sites": [["Co", "2a", 0, 0, 0], ["V", "2a", 0, 0, 0.3783], ["V", "2b", 0.5, 0, 0.5045], ["O", "2a", 0, 0, 0.2061], ["O", "2b", 0.5, 0, 0.6696], ["O", "8f", 0.2429, 0.2212, 0.4439]], "relaxed_in": "r²SCAN+U (U = 2.3 eV on Co and 1 eV on V)", "starting_structure": "a calculated one from the Alexandria database"}, "values": {"band_gap_eV": 2.6, "gap_type": "indirect", "least_direct_gap_eV": 2.72, "sizes_of_the_largest_moments_within_atomic_spheres_μB": {"Co": 2.56}}, "measured": ["Measured on CoV2O6 (C2/m): ordered moment 4.77 μB (for Co, 4 K, neutron powder diffraction)."], "ground_state": {"method": "r²SCAN+U", "program": "dft", "energy_above_hull_meV_per_atom": 84, "band_gap_eV": 1.73, "magnetic_order": "antiferromagnetic"}, "notes_on_the_results": {"notes": ["The remaining notes are on the crystal's structure and ground state.", "The crystal lies 84 meV per atom above another structure of this formula, one from the Materials Project in space group C2/m.", "Another structure of this formula, a measured one (COD 2002873) in space group P-1, lies 82 meV per atom below the crystal."]}, "run_times": {"this_property": ["HSE06 single point with band energies (18 atoms, 32 k-points, bands at 4 k-points, spin-polarised): 2.0 min on 16 vCPUs (Intel Xeon)."]}}